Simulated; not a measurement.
{"formula": "Ti2MoFe", "space_group": "Pmma", "property": "Bader charges", "method": {"name": "r²SCAN, with Bader's analysis of the density", "program": "our DFT code", "known_error": "In our tests on over 100 crystals, our DFT code's and VASP's mean charges of an element differed by 0.01 e in the median, and by about 0.3 e at most, in perchlorates, where our DFT code's match a calculation with all the electrons."}, "notes": ["Sites are numbered by element in the order of the structure's list, and are given only where an element's atoms differ by 0.05 e or more.", "A Bader charge is not an oxidation state: in a salt it's usually smaller, and in an alloy it also counts how the atoms share the space.", "Our own script averages the atoms' charges, and gives any maximum of the density on a bond between two like atoms of a non-metal or metalloid to those atoms.", "Electrons between the atoms, as in an electride, count as an atom's unless the density has a maximum there.", "The remaining notes are on the crystal's structure and ground state.", "r²SCAN puts the magnetic metals Cr, Fe and Co too low in energy beside many of their compounds, so one that has been made can seem unstable, most of all where that element is among its competing phases.", "r²SCAN can give a metal moments that are too large, or that the real one lacks, and can choose the wrong order."], "structure": {"cell": {"a": 4.302, "b": 3.092, "c": 8.805}, "sites": [["Ti", "2e", 0.25, 0, 0.1148], ["Ti", "2e", 0.25, 0, 0.6344], ["Mo", "2f", 0.25, 0.5, 0.3707], ["Fe", "2f", 0.25, 0.5, 0.8813]], "relaxed_in": "r²SCAN", "starting_structure": "a calculated one from the Alexandria database"}, "values": {"mean_charges_e": {"Ti": 1.13, "Mo": -1.09, "Fe": -1.17}, "charges_of_unlike_sites_e": {"Ti1": 1.16, "Ti2": 1.09}, "mean_basin_volumes_Å3": {"Ti": 10.4, "Mo": 20.6, "Fe": 17.3}}, "ground_state": {"method": "r²SCAN", "program": "our DFT code", "energy_above_hull_meV_per_atom": 86, "magnetic_order": "antiferromagnetic"}, "run_times": {"this_property": ["Our DFT code, r²SCAN single point with Bader charges, 2 runs (16 atoms, 352 k-points, spin-polarised): 38 to 99 s each on 16 vCPUs (AMD EPYC)."]}}